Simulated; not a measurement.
{"material": "amorphous P₀.₆Ho₀.₄O₂.₁ on GaN", "family": "amorphous insulators on GaN and silicon carbide", "design": {"channel": "GaN", "host": "P", "guest": "Ho", "share": 0.4, "nitrogen": 0}, "what": "band alignment of amorphous P₀.₆Ho₀.₄O₂.₁ on GaN(0001)", "method": "The line-up is the mean of 10 stacks in r²SCAN, and the insulator's edges are the median of 6 vibrating cells in dielectric-dependent PBE0. All were quenched with the learned potential PET-MAD. The channel's edges are HSE06's, with spin–orbit coupling. The code is our DFT code, but for the channel's lattice and spin–orbit shift and the permittivity, which are VASP's. The interfaces are abrupt, with no interlayer. A stack has a gap if r²SCAN gives it over 0.3 eV at its one k-point. The others are averaged in, and the barriers are unsound if they are the majority. The optical permittivity is from r²SCAN in VASP.", "check_against_measurements": {"summary": "Barriers for holes were compared with 18 photoemission values from three groups, mostly of simple oxides on GaN. A change of insulator within one group's values was 0.63 eV off, against 1.03 eV for predicting no change, but among the metal oxides alone it was hardly better than predicting no change. Barriers for electrons failed the same check (1.6 eV off, no better than no change), and oxynitrides, the interface's own dipole and the other properties are unchecked.", "properties": {"barrier for holes": {"bar": "missed, with an error in a change of 0.63 eV, where 0.5 was allowed and predicting no change gives 1.03", "least_change_taken_as_resolved": "0.65 eV"}}, "failed": {"barrier for electrons": "an error in a change of 1.63 eV, against a bar of 0.50 and 1.60 for predicting no change"}}, "known_limit": "Against 12 measured cases on GaN and SiC, ten of this method's conduction edges were within about 0.8 eV, as often high as low. MgO's was about 3 eV too low, and that of an oxide of Al and Ti 1.5 eV too high. So a change in the barrier for electrons between insulators was no better than predicting none. Where our DFT code holds a lanthanide's 4f shell in the core, it uses pslibrary's PAW files with an added f projector. That projector was set by agreement with VASP, so a repeat in VASP isn't wholly independent.", "caveats": ["The learned potential treated Ho as Y. DFT has Ho with its 4f shell in the core, so the edges leave out any 4f levels.", "By our own rule, a cell is partly crystallised if its cations' strongest Bragg peak is over half a perfect crystal's. Glassy ones have 0.15 to 0.4 of it, and some lie between.", "The hybrid's gaps of these glasses can miss those of real films by about 2 eV either way. Silica's is 9.9 eV against a measured 8.9 (Afanas'ev and Stesmans, 2000), and MgO's barriers on GaN are 2.3 eV for holes and 0.1 for electrons, against a measured 1.2 and 2.8 (Supardan and colleagues, 2019)."], "percent_of_stacks_with_a_gap": 80.0, "channel_gap_ev": 3.154, "values": {"electron_barrier_ev": 3.746, "hole_barrier_ev": 1.662, "insulator_gap_ev": 8.563, "density_g_cm3": 4.431, "optical_permittivity": 2.583}, "standard_errors_of_sampling": {"electron_barrier_ev": 0.161, "hole_barrier_ev": 0.174, "insulator_gap_ev": 0.141, "density_g_cm3": 0.087, "optical_permittivity": 0.044}, "partly_crystallised_but_counted_with_the_rest": {"stacks": "0 of 10", "cells_of_the_glass": "0 of 6"}, "definitions": "The barrier for holes is the channel's valence edge less the insulator's, and that for electrons is the insulator's conduction edge less the channel's. By our own rule, the glass's valence edge passes over one filled level for every 20 anions, which in oxides usually puts it 0.2 to 0.7 eV under the highest, and with nitrogen can put it further. Its conduction edge passes over up to as many empty levels that are spread over fewer than ten atoms.", "run_times": ["r²SCAN and HSE06 on the channel's crystal in our DFT code (4 atoms): 11 s on 16 vCPUs (Intel Xeon).", "melt, quench and vibrations of the glass with PET-MAD, 6 runs (105 atoms): 837 to 3,979 s each on 4 vCPUs (AMD EPYC, Intel Xeon).", "r²SCAN relaxation of the glass in our DFT code, 6 runs (105 atoms): 219 to 714 s each on 16 vCPUs (Intel Xeon).", "levels of the glass in our DFT code, once with HSE06 and twice with dielectric-dependent PBE0, 6 runs (105 atoms): 305 to 453 s each on 16 vCPUs (Intel Xeon).", "melt and quench of the insulator on the channel with PET-MAD, 10 runs (289 atoms): 990 to 1,743 s each on 16 vCPUs (AMD EPYC, Intel Xeon).", "r²SCAN relaxation of the stack in our DFT code, 10 runs (379 atoms): 553 to 1,644 s each on 16 vCPUs (Intel Xeon)."]}